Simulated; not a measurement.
{"subject": "Diffusion of one Re adatom on bare TiC(100)", "series": ["Adatoms on bare TiC(100), in which the adatom changes", "Re adatoms on bare faces of compounds and semiconductors, in which the substrate changes"], "substrate": "The cell has Ti₃₆C₃₆ and one adatom, in 9.17 × 9.17 Å at 90°, and is 22.0 Å high. The slab was cut from the bulk crystal, with 4 atomic layers. The lowest 2 are held at the bulk's places. Its lattice constants are r²SCAN+rVV10's. The clean slab was relaxed in each semilocal method, also from one random shake, which found nothing lower by over 0.02 eV.", "method": {"r²SCAN+rVV10": "Plane-wave PAW in the DFT code, with a cutoff of 450 eV (the middle of a smooth one), 4 × 4 k-points shifted off Γ, Gaussian smearing of 0.15 eV extrapolated to zero, and a dipole correction. Spin is collinear, with a free moment. Each site and saddle is converged to 0.03 eV/Å on DFT's own forces, and each saddle's DFT curvature along its path is negative or nearly zero, unless a doubt says otherwise. Forces had an SCF tolerance of 1e-6 eV an atom, which is looser than the default. Each energy had the default, and the program's search for lower electronic states.", "rev-vdW-DF2": "Converged in the same way in the same cell, with a cutoff of 420 eV. Its points began at r²SCAN+rVV10's, and it had no search of its own for other sites or paths.", "RPBE": "Converged in the same way in the same cell, with a cutoff of 420 eV. Its points began at r²SCAN+rVV10's, and it had no search of its own for other sites or paths.", "search": "The learned potential PET-MAD-S v1.6.0, corrected to this case's 15 r²SCAN+rVV10 points, proposed the structures. From 6 unlike places it found 2 sites and traced 2 paths between sites. Exchange with the surface's atoms isn't covered. Every energy here is DFT's, but which sites a saddle joins, and the stability of each point in other directions, rest on that corrected potential.", "left_out": "The energies have no zero-point or thermal part, and no spin–orbit coupling. The cell is neutral, and the surface has no defects but those named."}, "known_errors": ["Against 87 measured barriers on flat faces, mostly of metals, r²SCAN+rVV10's median error is 26% (0.08 eV), more often too high than too low, which misses our mark of 20%. Between cases that share an adatom or a substrate and differ by over 0.1 eV, it has the right order in 169 of 186 pairs, with a mean error of 47% of the mean difference. The measurements have errors too, and those of different laboratories sometimes differ severalfold. Only 9 of them aren't on metals (Ge(001), Si(001), TiO2(110), graphene), and there the median error is 31% (0.09 eV), or 26% in PBEsol.", "Against 26 measured adsorption energies of metal atoms, nearly all on metals, r²SCAN+rVV10's median error is 26% (0.53 eV; always guessing the measured median gives 15%), and it binds too strongly in 21. That misses our mark of 10%.", "A harder search from other starts, begun on another potential, was made for 19 random cases of this sort (4 slower ones, on the less symmetric faces above all, had not ended, and may do worse). It changed 1 of 18 barriers by over 0.03 eV (+0.12 eV), and 3 more had a value in only one of the searches. Rearranged structures are only met by chance, and it met one over 0.1 eV below the usual search's lowest in 4 of those cases. In one its lowest site was 0.1 eV (3%) lower.", "Thicker or wider slabs of this sort weren't tried with an adatom."], "meanings": "An adsorption energy is from the clean slab and the free atom, and is negative where the atom binds. A barrier for hopping is the highest saddle on the lowest route that was found from the adatom's lowest site to a copy of it, less that site's energy. A structure counts as rearranged, and not as a site, if an atom of the slab has left its place, or if the adatom lies over 2 Å below where it would touch the slab from above (by covalent radii).", "energies_eV": {"barrier for hopping, in the easiest direction": {"r²SCAN+rVV10": 0.981, "rev-vdW-DF2": 0.998, "RPBE": 1.059}, "adsorption energy": {"r²SCAN+rVV10": -4.511, "rev-vdW-DF2": -4.892, "RPBE": -3.913}}, "agreement_between_methods": ["The barrier for hopping spans 0.078 eV among these 3 methods, or 8% of their mean size.", "The adsorption energy spans 0.979 eV among these 3 methods, or 22% of their mean size.", "They agree on the sign of each energy that more than one of them gives."], "rates_per_second": {"about": "At 25, 100, 250 and 400 °C, for crossing one copy of that saddle from the site that its barrier counts from, by transition-state theory with no tunnelling or recrossing. Every method takes r²SCAN+rVV10's prefactors, which treat the adatom alone, on a held slab, as a quantum harmonic oscillator. The prefactors haven't been checked against measurements, and an error of 0.1 eV in a barrier changes a rate 49-fold at 25 °C and 5.6-fold at 400 °C.", "hopping, in the easiest direction": {"prefactor": "6.9e12, 6.8e12, 6.7e12, 6.7e12 (from vibrations of 3.5, 4.6 and 6.7 THz at the site, and 2.3 and 6.9 THz across the saddle)", "r²SCAN+rVV10": "1.8e-4, 3.8e-1, 2.4e3, 3.0e5", "rev-vdW-DF2": "9.3e-5, 2.3e-1, 1.6e3, 2.3e5", "RPBE": "8.6e-6, 3.4e-2, 4.2e2, 7.9e4", "fastest_over_slowest": "21, 11, 5.6, 3.8"}}, "routes_in_r²SCAN+rVV10": {"barrier for hopping, in the easiest direction": "Routes of this height span the whole plane. On the corrected potential one of them has 2 moves, of 1.5 and 1.5 Å, and advances by (0.0, -3.1) Å."}, "sites_and_saddles_in_r²SCAN+rVV10": {"lowest site": {"nearest_neighbours_A": "2 C at 1.90, 2 Ti at 2.42", "height_over_the_clean_slab's_outermost_atom_A": 1.54, "most_displaced_atom_of_the_slab": "C, by 0.36 Å", "adatom's_Bader_charge_e": 0.37, "adatom's_Hirshfeld_moment_muB": 0.0, "change_in_the_work_function_eV": -0.8, "atoms_around_the_adatom_A": "Re 0.00 0.00 0.00; C 0.00 1.49 -1.18; C 0.00 -1.49 -1.19; Ti 1.75 0.00 -1.67; Ti -1.75 0.00 -1.67; C 3.10 -1.54 -1.56; C -3.10 -1.54 -1.56; C 3.10 1.55 -1.56; C -3.11 1.55 -1.56; Ti 1.57 -3.08 -1.61; Ti -1.57 -3.08 -1.61; Ti 1.57 3.09 -1.61; Ti -1.57 3.09 -1.61; C 1.51 0.00 -3.72; C -1.51 0.00 -3.72; Ti 0.00 -1.52 -3.77; Ti 0.00 1.52 -3.77"}, "saddle of the hop": {"energy_over_the_lowest_site_eV": 0.981, "nearest_neighbours_A": "1 C at 1.76, 1 Ti at 2.60, 1 Ti at 2.61", "height_over_the_clean_slab's_outermost_atom_A": 1.67, "most_displaced_atom_of_the_slab": "Ti, by 0.14 Å", "adatom's_Bader_charge_e": -0.03, "adatom's_Hirshfeld_moment_muB": 0.99, "cell's_moment_muB": 1.05, "change_in_the_work_function_eV": -0.68, "adatom's_rough_share_of_the_motion_along_the_path": 0.84, "atoms_around_the_adatom_A": "Re 0.00 0.00 0.00; C -0.01 0.61 -1.65; Ti 1.63 -1.03 -1.74; Ti -1.64 -1.03 -1.74; C -0.01 -2.51 -1.62; Ti 1.59 2.16 -1.74; Ti -1.60 2.16 -1.75; C 3.09 0.57 -1.68; C -3.10 0.57 -1.68; Ti -0.01 0.57 -3.90; C -0.01 3.63 -1.66"}, "other site 1": {"energy_over_the_lowest_site_eV": 0.929, "nearest_neighbours_A": "1 C at 1.75, 4 Ti at 2.85", "height_over_the_clean_slab's_outermost_atom_A": 1.67, "most_displaced_atom_of_the_slab": "Ti, by 0.10 Å", "adatom's_Bader_charge_e": -0.12, "adatom's_Hirshfeld_moment_muB": 1.05, "cell's_moment_muB": 1.07, "change_in_the_work_function_eV": -0.77, "atoms_around_the_adatom_A": "Re 0.00 0.00 0.00; C 0.00 0.00 -1.75; Ti 1.60 1.60 -1.74; Ti -1.60 1.60 -1.74; Ti 1.60 -1.60 -1.74; Ti -1.60 -1.60 -1.74; C 0.00 3.09 -1.67; C 3.09 0.00 -1.67; C -3.09 0.00 -1.67; C 0.00 -3.09 -1.67; Ti 0.00 0.00 -3.91"}}, "clean_surface": {"work_function_eV": {"r²SCAN+rVV10": 4.51, "rev-vdW-DF2": 4.66, "RPBE": 4.27}, "top_layer's_d_band_centre_from_the_Fermi_level_eV": {"r²SCAN+rVV10": {"Ti": 1.91}}}, "free_atom": {"moment_muB": {"r²SCAN+rVV10": 5.0, "rev-vdW-DF2": 5.0, "RPBE": 5.0}}, "run_times": ["r²SCAN+rVV10 relaxation of a clean slab (72 atoms): 227 s on 16 vCPUs (AMD EPYC).", "search for sites and paths on the learned potential PET-MAD-S v1.6.0 (73 atoms): 171 s on 8 vCPUs (AMD EPYC).", "r²SCAN+rVV10 single points that steer the search in the DFT code, 4 runs (73 atoms): 13 to 16 s each on one H100.", "search for sites and paths on the learned potential PET-MAD-S v1.6.0, corrected to the DFT points so far, 3 runs (73 atoms): 112 to 171 s each on 8 vCPUs (Intel Xeon).", "r²SCAN+rVV10 points that settle a minimum, and its search for lower states, in the DFT code, 2 runs (73 atoms): 41 to 48 s each on one H100.", "r²SCAN+rVV10 points that settle a saddle, and its search for lower states, in the DFT code (73 atoms): 61 s on one H100.", "r²SCAN+rVV10 single point of a clean slab, with the search for lower states, in the DFT code (72 atoms): 916 s on 16 vCPUs (Intel Xeon).", "r²SCAN+rVV10 states of a free atom in the DFT code (1 atoms): 34 s on 8 vCPUs (AMD EPYC).", "r²SCAN+rVV10 single points for the adatom's vibrations in the DFT code, 2 runs (73 atoms): 22 to 36 s each on one H100.", "rev-vdW-DF2 relaxation of a clean slab, 2 runs (72 atoms): 14 to 147 s each on 16 vCPUs (AMD EPYC).", "rev-vdW-DF2 single point of a clean slab, with the search for lower states, in the DFT code (72 atoms): 226 s on 16 vCPUs (Intel Xeon).", "rev-vdW-DF2 states of a free atom in the DFT code (1 atoms): 17 s on 8 vCPUs (AMD EPYC).", "rev-vdW-DF2 points that settle a minimum, and its search for lower states, in the DFT code (73 atoms): 40 s on one H100.", "rev-vdW-DF2 points that settle a saddle, and its search for lower states, in the DFT code (73 atoms): 54 s on one H100.", "RPBE relaxation of a clean slab, 2 runs (72 atoms): 15 to 129 s each on 16 vCPUs (AMD EPYC).", "RPBE single point of a clean slab, with the search for lower states, in the DFT code (72 atoms): 181 s on 16 vCPUs (Intel Xeon).", "RPBE states of a free atom in the DFT code (1 atoms): 10 s on 8 vCPUs (AMD EPYC).", "RPBE points that settle a minimum, and its search for lower states, in the DFT code (73 atoms): 38 s on one H100.", "RPBE points that settle a saddle, and its search for lower states, in the DFT code (73 atoms): 44 s on one H100."]}